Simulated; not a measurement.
{"formula": "C32H26F10N2O4", "space_group": "P-1", "property": "Bader charges", "method": {"name": "r²SCAN+rVV10, with Bader's analysis of the density", "program": "our DFT code", "known_error": "In our tests on over 100 crystals, our DFT code's and VASP's mean charges of an element differed by 0.01 e in the median, and by about 0.3 e at most, in perchlorates, where our DFT code's match a calculation with all the electrons."}, "notes": ["Sites are numbered by element in the order of the structure's list, and are given only where an element's atoms differ by 0.05 e or more.", "A Bader charge is not an oxidation state: in a salt it's usually smaller, and in an alloy it also counts how the atoms share the space.", "Our own script averages the atoms' charges, and gives any maximum of the density on a bond between two like atoms of a non-metal or metalloid to those atoms.", "The remaining notes are on the crystal's structure and ground state.", "In a crystal of molecules, the gap in r²SCAN+rVV10 was typically 35 to 45% narrower than by G₀W₀ in our tests."], "values": {"mean_charges_e": {"C": 0.35, "H": 0.12, "O": -1.23, "N": -1.34, "F": -0.67}, "charges_of_unlike_sites_e": {"C1": 1.56, "C2": -0.02, "C3": 0.0, "C4": -0.04, "C5": 0.32, "C6": -0.01, "C7": 0.01, "C8": -0.03, "C9": -0.01, "C10": 0.0, "C11": 0.64, "C12": 0.63, "C13": 0.62, "C14": 0.63, "C15": 0.72, "C16": 0.59, "H1": 0.07, "H2": 0.03, "H3": 0.04, "H4": 0.05, "H5": 0.03, "H6": 0.01, "H7": 0.03, "H8": 0.49, "H9": 0.05, "H10": 0.02, "H11": 0.66, "H12": 0.04, "H13": 0.04}, "mean_basin_volumes_Å3": {"C": 8.7, "H": 6.1, "O": 17.3, "N": 12.9, "F": 15.9}}, "structure": {"cell": {"a": 6.741, "b": 7.97, "c": 14.79, "alpha": 76.95, "beta": 80.34, "gamma": 67.39}, "sites": [["C", "2i", 0.0195, 0.0368, 0.04], ["C", "2i", 0.0973, 0.1052, 0.744], ["C", "2i", 0.1459, 0.9031, 0.7514], ["C", "2i", 0.169, 0.8272, 0.6724], ["C", "2i", 0.1745, 0.7842, 0.8376], ["C", "2i", 0.2174, 0.6389, 0.678], ["C", "2i", 0.2263, 0.5942, 0.846], ["C", "2i", 0.2445, 0.5256, 0.7653], ["C", "2i", 0.2457, 0.5568, 0.5928], ["C", "2i", 0.2717, 0.4663, 0.9375], ["C", "2i", 0.2777, 0.3613, 0.3419], ["C", "2i", 0.2909, 0.2026, 0.4068], ["C", "2i", 0.2983, 0.3573, 0.2476], ["C", "2i", 0.3287, 0.0401, 0.3764], ["C", "2i", 0.3385, 0.1947, 0.2154], ["C", "2i", 0.354, 0.0369, 0.282], ["H", "2i", 0.0668, 0.8244, 0.2272], ["H", "2i", 0.1141, 0.1704, 0.6715], ["H", "2i", 0.1667, 0.5247, 0.9959], ["H", "2i", 0.1501, 0.9177, 0.6049], ["H", "2i", 0.168, 0.4552, 0.6051], ["H", "2i", 0.2062, 0.1285, 0.7828], ["H", "2i", 0.1801, 0.6615, 0.5331], ["H", "2i", 0.3017, 0.8424, 0.9434], ["H", "2i", 0.2844, 0.3786, 0.7706], ["H", "2i", 0.256, 0.3356, 0.9363], ["H", "2i", 0.3061, 0.11, 0.1072], ["H", "2i", 0.4376, 0.4338, 0.9521], ["H", "2i", 0.4167, 0.4839, 0.5739], ["O", "2i", 0.2055, -0.0032, 0.0596], ["O", "2i", 0.3664, 0.1949, 0.1232], ["N", "2i", 0.1622, 0.8585, 0.9186], ["F", "2i", 0.2384, 0.5192, 0.3706], ["F", "2i", 0.2601, 0.2075, 0.498], ["F", "2i", 0.2773, 0.5128, 0.186], ["F", "2i", 0.3329, 0.8881, 0.4382], ["F", "2i", 0.3906, 0.8783, 0.2539]], "relaxed_in": "r²SCAN+rVV10", "starting_structure": "a measured one from the Crystallography Open Database"}, "ground_state": {"method": "r²SCAN+rVV10", "program": "our DFT code", "energy_above_hull_meV_per_atom": 306, "magnetic_order": "none"}, "notes_on_the_results": {"notes": ["The basins leave out 3% of the cell, where the density is under 0.001 electrons per bohr³.", "The remaining notes are on the crystal's structure and ground state.", "Its volume ends 7% smaller than in the measured structure from which it began. The calculation leaves out thermal and zero-point expansion."]}, "run_times": {"this_property": ["Our DFT code, r²SCAN+rVV10 single point with Bader charges (74 atoms, 72 k-points): 92 s on 16 vCPUs (Intel Xeon)."]}}